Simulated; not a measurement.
{"formula": "Zr6WTe2", "space_group": "P-62m", "property": "magnetic ground state among collinear orders", "method": {"name": "r²SCAN", "program": "dft", "known_error": "On metals with no moment on V to Ni or in an f shell in our tests, it told rightly whether a magnet has a net moment or is an antiferromagnet in 4 of 7, gave moments to 7 of 18 that have no magnetic order, and made weak magnets' moments several times too large. Its competing phases and elements may have used any of our builds. Put on one zero, their energies agreed within 0.13 meV per atom in nine of ten, but about one magnetic run in fifty ended in another state."}, "notes": ["The moments are spins alone, and a site's is that within a sphere whose radius is about 0.4 of its atom's shortest bond.", "A label such as Zr1 counts that element's sites, in the structure's order.", "The values with spin–orbit coupling rest on a further run, with no atom moved and the spins started along c. All the others leave it out.", "The polarisation is averaged over about 0.1 eV."], "caution": "Some of these results are doubtful; see the notes after them.", "values": {"magnetic_order": "ferromagnetic", "kind_of_order_is_decided_in_this_method": false, "net_moment_μB_per_formula_unit": 1.25, "magnetisation_T": 0.073, "site_moments_μB": {"Zr1": 0.04, "Zr2": 0.14, "W": 0.19}, "spin_polarisation_at_fermi_level_percent": 37, "with_spin_orbit": {"sizes_of_spin_moments_μB": {"W": 0.19}, "net_spin_moment_μB_per_formula_unit": 1.05}, "without_it_on_the_same_k_points": {"sizes_of_spin_moments_μB": {"W": 0.2}, "net_spin_moment_μB_per_formula_unit": 1.08}, "list_of_orders": [{"order": "parallel spins", "energy_meV_per_magnetic_atom": 0}, {"order": "spins opposed in 2/3 of the W–W pairs at 7.90 Å", "energy_meV_per_magnetic_atom": 1.4}, {"order": "no moments", "energy_meV_per_magnetic_atom": 7.7}]}, "structure": {"cell": {"a": 7.898, "c": 3.682}, "sites": [["Zr", "3f", 0.4026, 0, 0], ["Zr", "3g", 0.748, 0, 0.5], ["W", "1a", 0, 0, 0], ["Te", "2d", "1/3", "2/3", 0.5]], "relaxed_in": "r²SCAN", "starting_structure": "a calculated one from the Open Quantum Materials Database"}, "ground_state": {"method": "r²SCAN", "program": "dft", "energy_above_hull_meV_per_atom": 83}, "notes_on_the_results": {"notes": ["By their coarse meshes of k-points, the list's energies can be several meV off.", "The magnetic order is undecided, since the lowest states are too close to rank with confidence. One of them has opposed spins and no net moment, and the values are for another. DFT often gives a metal weak moments that the real one lacks, so this one's may not be real.", "This is the lowest state found from six collinear starts. The list's distances and energies, per magnetic atom, are from rougher runs with fewer k-points, on the structure relaxed from parallel spins. With the two compared states relaxed and with the full k-points, the best other state lies 2.9 meV per magnetic atom higher. The atoms that count as magnetic here are half of the Zr and all of the W."]}}